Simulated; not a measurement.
{"formula": "C20H12ClO2PS", "space_group": "P-1", "property": "Bader charges", "method": {"name": "r²SCAN+rVV10, with Bader's analysis of the density", "program": "our DFT code", "known_error": "In our tests on over 100 crystals, our DFT code's and VASP's mean charges of an element differed by 0.01 e in the median, and by about 0.3 e at most, in perchlorates, where our DFT code's match a calculation with all the electrons."}, "notes": ["Sites are numbered by element in the order of the structure's list, and are given only where an element's atoms differ by 0.05 e or more.", "A Bader charge is not an oxidation state: in a salt it's usually smaller, and in an alloy it also counts how the atoms share the space.", "Our own script averages the atoms' charges, and gives any maximum of the density on a bond between two like atoms of a non-metal or metalloid to those atoms.", "The remaining notes are on the crystal's structure and ground state.", "In a crystal of molecules, the gap in r²SCAN+rVV10 was typically 35 to 45% narrower than by G₀W₀ in our tests."], "values": {"mean_charges_e": {"C": 0.02, "H": 0.06, "P": 1.98, "O": -1.37, "S": 0.14, "Cl": -0.56}, "charges_of_unlike_sites_e": {"C1": -0.03, "C2": -0.03, "C3": -0.04, "C4": 0.01, "C5": -0.03, "C6": -0.13, "C7": -0.13, "C8": -0.03, "C9": -0.03, "C10": 0.0, "C11": 0.0, "C12": 0.52, "C13": 0.49, "C14": -0.03, "C15": 0.0, "C16": -0.02, "C17": 0.0, "C18": -0.04, "C19": -0.01, "C20": -0.03}, "mean_basin_volumes_Å3": {"C": 10.6, "H": 6.8, "P": 16.1, "O": 14.4, "S": 21.5, "Cl": 31.2}}, "structure": {"cell": {"a": 8.61, "b": 8.865, "c": 11.279, "alpha": 74.26, "beta": 88.2, "gamma": 75.42}, "sites": [["C", "2i", 0.0051, 0.1897, 0.344], ["C", "2i", 0.0245, 0.6967, 0.5906], ["C", "2i", 0.0738, 0.2838, 0.5127], ["C", "2i", 0.1353, 0.0506, 0.3787], ["C", "2i", 0.1583, 0.2488, 0.0226], ["C", "2i", 0.1711, 0.9269, 0.3166], ["C", "2i", 0.1944, 0.95, 0.0665], ["C", "2i", 0.1919, 0.3892, 0.9522], ["C", "2i", 0.2002, 0.1498, 0.5493], ["C", "2i", 0.2255, 0.0992, 0.9971], ["C", "2i", 0.234, 0.0305, 0.4843], ["C", "2i", 0.2648, 0.8089, 0.0345], ["C", "2i", 0.2917, 0.7878, 0.3624], ["C", "2i", 0.294, 0.3871, 0.8525], ["C", "2i", 0.3294, 0.0971, 0.8957], ["C", "2i", 0.3614, 0.8904, 0.5235], ["C", "2i", 0.3684, 0.8072, 0.9355], ["C", "2i", 0.3604, 0.2433, 0.825], ["C", "2i", 0.3898, 0.7697, 0.4653], ["C", "2i", 0.4, 0.9487, 0.8683], ["H", "2i", 0.048, 0.3729, 0.5649], ["H", "2i", 0.0737, 0.796, 0.7336], ["H", "2i", 0.0814, 0.2518, 0.1003], ["H", "2i", 0.1255, 0.5914, 0.6185], ["H", "2i", 0.1416, 0.502, 0.9753], ["H", "2i", 0.2754, 0.1325, 0.6296], ["H", "2i", 0.3222, 0.4978, 0.7988], ["H", "2i", 0.4241, 0.6924, 0.9168], ["H", "2i", 0.4361, 0.8773, 0.6029], ["H", "2i", 0.4399, 0.2395, 0.749], ["H", "2i", 0.4831, 0.9481, 0.7938], ["H", "2i", 0.485, 0.6601, 0.4977], ["P", "2i", 0.1912, 0.606, 0.2401], ["O", "2i", 0.2372, 0.6631, 0.0947], ["O", "2i", 0.3269, 0.6629, 0.3083], ["S", "2i", 0.0552, 0.9374, 0.1859], ["Cl", "2i", 0.3442, 0.3673, 0.2632]], "relaxed_in": "r²SCAN+rVV10", "starting_structure": "a measured one from the Crystallography Open Database"}, "ground_state": {"method": "r²SCAN+rVV10", "program": "our DFT code", "energy_above_hull_meV_per_atom": 210, "magnetic_order": "none"}, "notes_on_the_results": {"notes": ["The basins leave out 2% of the cell, where the density is under 0.001 electrons per bohr³."]}, "run_times": {"this_property": ["Our DFT code, r²SCAN+rVV10 single point with Bader charges (74 atoms, 60 k-points): 34 s on 16 vCPUs (AMD EPYC)."]}}